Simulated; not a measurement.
{"formula": "La2ZnGa", "space_group": "P4/mmm", "property": "electric field gradients and quadrupole couplings", "method": {"name": "r²SCAN", "program": "dft", "known_error": "In our tests on 74 crystals, 83 quadrupole couplings of various elements lay typically 10% from the measured ones, and within 25% four times in five, though small ones can be far off."}, "notes": ["The gradients are for atoms at rest. Vzz is the tensor's principal value of largest size. A coupling is the size of eQVzz/h, for the isotope's tabulated quadrupole moment Q (Stone, IAEA, INDC(NDS)-0833, 2021)."], "caution": "Some of these results are doubtful; see the notes after them.", "values": {"sites": {"La": {"Vzz_1e21_V_per_m2": -2.54, "asymmetry": 0.0, "isotope": "139La", "quadrupole_coupling_size_MHz": 12.6, "highest_NQR_line_MHz": 2.71}, "Zn": {"Vzz_1e21_V_per_m2": 1.18, "asymmetry": 0.0, "isotope": "67Zn", "quadrupole_coupling_size_MHz": 3.47, "highest_NQR_line_MHz": 1.04}, "Ga": {"Vzz_1e21_V_per_m2": -3.78, "asymmetry": 0.0, "Vzz_axis": "along c", "isotope": "69Ga", "quadrupole_coupling_size_MHz": 15.6, "highest_NQR_line_MHz": 7.8}}}, "structure": {"cell": {"a": 3.743, "c": 7.631}, "sites": [["La", "2g", 0, 0, 0.2532], ["Zn", "1c", 0.5, 0.5, 0], ["Ga", "1d", 0.5, 0.5, 0.5]], "relaxed_in": "r²SCAN", "starting_structure": "a calculated one from the Alexandria database"}, "ground_state": {"method": "r²SCAN", "program": "dft", "energy_above_hull_meV_per_atom": 41, "magnetic_order": "none"}, "notes_on_the_results": {"notes": ["By Löwdin's projections, Ga's p orbital along the axis of Vzz holds 0.85 electrons, and the two across it 0.69 each on average. These counts move charge from anions to cations, so they compare only between sites with like neighbours, and to about 0.03 electron. In our tests an imbalance of under 0.2 electron followed the gradient poorly.", "At La and Zn, a coarser mesh of k-points may change the gradient by up to a quarter, or by 0.04 × 10²¹ V/m² where it is small.", "The remaining notes are on the crystal's structure and ground state.", "Another structure of this formula, one from the Materials Project in space group Fm-3m, lies 16 meV per atom below the crystal."]}, "run_times": {"this_property": ["r²SCAN single point with electric field gradients (4 atoms, 9,000 k-points): 35 s on 16 vCPUs (Intel Xeon).", "r²SCAN single point with electric field gradients (4 atoms, 3,584 k-points): 38 s on 4 vCPUs (Intel Xeon).", "r²SCAN single point (4 atoms, 1,960 k-points): 46 s on 4 vCPUs (Intel Xeon).", "Together these used 15 vCPU-minutes."]}}